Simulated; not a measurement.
{"formula": "CdGeI4", "space_group": "C2/m", "property": "refractive index and optical absorption", "method": {"name": "r²SCAN+rVV10 by independent particles, moved to HSE06's gap, without excitons, local fields, phonons or spin–orbit coupling", "program": "dft", "known_error": "In our tests on 54 crystals with direct gaps over 1.2 eV, it missed the refractive index measured below the gap by 3% on average, while Abbe numbers were about a quarter too high, and absorption near the edge was often only half the measured."}, "notes": ["Local fields would lower the index and the absorption most for light polarised perpendicular to its layers. In our tests on four layered semiconductors, that index less the one within the layers was 0.2 to 0.6 too high, so a large birefringence may be half the real one, and a small one many times too small or of the wrong sign. If p, d or f levels of I form a band edge, spin–orbit coupling mixes them, which can shrink the spread between polarisations.", "The onsets share the error of HSE06's gap. In our tests on 31 oxides and halides of Zn, Cd, Ga, In, Ge, Sn or Sb, HSE06's gap was nearly always narrower than the measured one, by 0.55 eV on average.", "Coordinates of k are in the reciprocal axes of the conventional cell.", "The remaining notes are on the crystal's structure and ground state.", "The gap of a halide in r²SCAN+rVV10 is typically 25 to 35% too narrow, by our tests."], "caution": "Some of these results are doubtful; see the notes after them.", "values": {"refractive_index_at_long_wavelengths": 2.52, "electronic_permittivity": 6.33, "refractive_index_at_589_nm": 2.73, "refractive_index_at_589_nm_by_polarisation": {"nearly perpendicular to the bc plane": 2.65, "at 3° from c": 2.75, "along b": 2.78}, "birefringence_at_long_wavelengths": 0.083, "birefringence_at_589_nm": 0.126, "abbe_number": 8.7, "onset_of_direct_absorption_at_1_per_μm_eV": 2.93, "onset_above_band_gap_eV": 0.25, "onset_of_direct_absorption_at_10_per_μm_eV": 3.29, "direct_absorption_at_589_nm_per_μm": 0, "efficiency_of_an_ideal_solar_cell_0.5_μm_thick_by_direct_absorption_percent": 4.8}, "structure": {"cell": {"a": 15.664, "b": 4.237, "c": 7.322, "beta": 118.11}, "sites": [["Cd", "2a", 0, 0, 0], ["Ge", "2d", 0, 0.5, 0.5], ["I", "4i", 0.1263, 0, 0.7932], ["I", "4i", 0.3745, 0, 0.7083]], "relaxed_in": "r²SCAN+rVV10", "starting_structure": "a calculated one, made by putting other elements into a structure from the Materials Project or the Crystallography Open Database and relaxing it with the learned potential PET-OMat"}, "ground_state": {"method": "r²SCAN+rVV10", "program": "dft", "energy_above_hull_meV_per_atom": 5, "magnetic_order": "none"}, "notes_on_the_results": {"notes": ["Every transition is moved up by 0.47 eV, which makes the least direct gap 2.87 eV, as in HSE06. The band gap in HSE06 is 2.68 eV, and without phonons nothing is absorbed between the two.", "The transition across r²SCAN+rVV10's least direct gap, at the zone-boundary point k = (0, 0, 0.5), is allowed: its Kane energy 2|p|²/m is 1.49 eV, as a mean over polarisations.", "Some polarisation reaches 1 per μm at 2.87 eV, and at 3.27 eV all of them do, a spread of 0.39 eV. The first polarisation lies nearly perpendicular to the ab plane and the last at 11° from a, 84° apart.", "Up to 10 eV, the mean ε₂, smoothed by 0.1 eV, has peaks of 4.2 at 3.5 eV, 13 at 5.0 eV and 5.5 at 6.9 eV.", "Sunlight (AM1.5G) offers 4.2 mA/cm² above the band gap of 2.68 eV, of which a film 500 nm thick on a mirror, with no reflection at its front, absorbs 2.2 by direct transitions. With only the radiative loss of a perfect absorber with that gap, a film's efficiency would be 4.8%.", "Spin–orbit coupling, which is left out, narrows the least direct gap by 0.12 eV, and may move the onsets by as much."]}, "run_times": {"this_property": ["HSE06 single point with band energies (6 atoms, 48 k-points, bands at 7 k-points): 17 s on 16 vCPUs (AMD EPYC).", "r²SCAN+rVV10 single point with independent-particle optics (6 atoms, 80 k-points, 88 bands, k·p interpolation between the k-points): 40 s on 4 vCPUs (AMD EPYC).", "r²SCAN+rVV10 single point with independent-particle optics (6 atoms, 80 k-points, 1 k-point for the optics, 13 empty bands): 20 s on 4 vCPUs (AMD EPYC).", "Together these used 8.5 vCPU-minutes."]}}